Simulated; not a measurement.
{"formula": "SrFeF6", "space_group": "R-3m", "property": "magnetic ordering temperature, exchange couplings and magnons", "method": {"name": "r²SCAN linear response, with a classical Monte Carlo", "program": "The DFT code and UppASD 6.0.2"}, "notes": ["These values belong to the calculated collinear order, which may well not be the real one, and another order would have others.", "The spins are turned slightly, with all the electrons free to relax, and the energy is mapped on E = −Σ J e·e over pairs of unit vectors, so a positive J favours parallel spins.", "The response leaves out the U with which the crystal was relaxed.", "The Curie–Weiss temperature is much rougher than an ordering temperature, and can have the wrong sign where couplings compete.", "A coupling's neighbours are the number of such pairs that an atom of its first site has, on average.", "The remaining notes are on the crystal's structure and ground state.", "r²SCAN+U can choose the wrong magnetic order, or give one to a crystal that really has none."], "caution": "Some of these results are doubtful; see the notes after them.", "values": {"curie_temperature_K": 182, "mean_field_temperature_K": 245, "curie_weiss_temperature_K": 245, "model_keeps_the_order": true, "magnon_bandwidth_meV": 63, "spin_wave_stiffness_meV_Å2": 187, "exchange_stiffness_pJ_per_m": 3.0, "mean_spins_with_what_they_induce_μB": {"Fe": 4.0}, "chief_couplings": [{"pair": "Fe–Fe", "distance_Å": 4.71, "neighbours": 6, "J_meV": -0.1}, {"pair": "Fe–Fe", "distance_Å": 6.12, "neighbours": 6, "J_meV": 10.5}, {"pair": "Fe–Fe", "distance_Å": 8.58, "neighbours": 6, "J_meV": 0.19}]}, "structure": {"cell": {"a": 7.169, "c": 6.764}, "sites": [["Sr", "3a", 0, 0, 0], ["Fe", "3b", 0, 0, 0.5], ["F", "18h", 0.1176, 0.8824, 0.6674]], "relaxed_in": "r²SCAN+U (U = 2.5 eV on Fe)", "starting_structure": "a calculated one, made by putting other elements into a structure from the Materials Project or the Crystallography Open Database and relaxing it with the learned potential PET-OMat"}, "ground_state": {"method": "r²SCAN+U", "program": "dft", "energy_above_hull_meV_per_atom": 11, "magnetic_order": "ferromagnetic", "kind_of_order_is_decided_in_this_method": false}, "notes_on_the_results": {"notes": ["An oxide or a halide without a gap is often a false metal, whose couplings can be far from the real crystal's.", "In this calculation it is a metal.", "All of one atom's couplings add up to: Fe +63.3 meV. The model fades them out between 12 and 24 Å, and each sum is of the faded ones, though the chief couplings are given whole.", "In the model this order is stable against every small turn, so no spiral, canting or other order lies lower.", "The magnons are from linear spin-wave theory without anisotropy. Their stiffness is the geometric mean of three principal values that run from 140 to 320 meV Å². The higher magnons would be broadened by the electrons' spin flips.", "The response is on a k-mesh of 1,024 points, with a smearing of 0.1 eV.", "A metal's distant couplings converge slowly. In our test on 142 metals of up to 16 atoms, by the force theorem, a k-mesh 1.5 times as fine, with the couplings faded out by 36 Å, changed the mean-field temperature by a median 1%. It changed those stiffnesses and magnon speeds that we would give as values by a median 3%, and one in ten by over 14%, and it reversed the order's stability against small turns in 9 of the metals.", "The remaining notes are on the crystal's structure and ground state.", "The crystal lies 11 meV per atom above another structure of this formula, one built by analogy in space group P-1.", "The magnetic order is undecided, since the lowest states are too close to rank with confidence.", "The Fe ions lie on a symmetry axis and, by a rough count from the net moment, may have their d level partly filled. Uniform strains that split it led to no clearly lower state, but no run started from a Jahn–Teller distortion that alternates from ion to ion. So r²SCAN+U could have missed a gap that needs such a distortion, or an order of the orbitals or charges.", "The crystal comes out as a metal with its U, which suits insulators: a U favours moments, and an order of charges or orbitals that would open a gap can be missed."]}, "run_times": {"this_property": ["r²SCAN single point (8 atoms, 175 k-points, spin-polarised, light settings): 8 s on 4 vCPUs (AMD EPYC).", "r²SCAN single point with exchange couplings (8 atoms, 1,024 k-points, spin-polarised): 5.0 min on 4 vCPUs (Intel Xeon).", "UppASD, classical Heisenberg Monte Carlo temperature scan with the model's ground state and spin waves (1 spin and 297 couplings per cell, supercells of some thousands of spins): 5.1 min on 2 vCPUs (AMD EPYC).", "Together these used 31 vCPU-minutes."]}}